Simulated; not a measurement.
{"material": "amorphous B₀.₈Ti₀.₂O₁.₆ on GaN", "family": "amorphous insulators on GaN and silicon carbide", "design": {"channel": "GaN", "host": "B", "guest": "Ti", "share": 0.2, "nitrogen": 0}, "what": "one cell of amorphous B₀.₈Ti₀.₂O₁.₆", "formula": "Ti10B40O80", "method": "Quenched from the melt with the learned potential PET-MAD, which also gave the vibrations, and relaxed with its cell in r²SCAN (our DFT code). The gap with vibrations is from one snapshot, so its difference from the gap at rest is noisy. A gap is at Γ. It passes over one filled level for every 20 anions, and up to as many empty ones that are spread over fewer than ten atoms. The optical permittivity is from r²SCAN in VASP.", "check_against_measurements": {"summary": "Barriers for holes were compared with 18 photoemission values from three groups, mostly of simple oxides on GaN. A change of insulator within one group's values was 0.63 eV off, against 1.03 eV for predicting no change, but among the metal oxides alone it was hardly better than predicting no change. Barriers for electrons failed the same check (1.6 eV off, no better than no change), and oxynitrides, the interface's own dipole and the other properties are unchecked.", "properties": {"barrier for holes": {"bar": "missed, with an error in a change of 0.63 eV, where 0.5 was allowed and predicting no change gives 1.03", "least_change_taken_as_resolved": "0.65 eV"}}, "failed": {"barrier for electrons": "an error in a change of 1.63 eV, against a bar of 0.50 and 1.60 for predicting no change"}}, "known_limit": "Against 12 measured cases on GaN and SiC, ten of this method's conduction edges were within about 0.8 eV, as often high as low. MgO's was about 3 eV too low, and that of an oxide of Al and Ti 1.5 eV too high. So a change in the barrier for electrons between insulators was no better than predicting none.", "caveats": ["By our own rule, a cell is partly crystallised if its cations' strongest Bragg peak is over half a perfect crystal's. Glassy ones have 0.15 to 0.4 of it, and some lie between.", "The hybrid's gaps of these glasses can miss those of real films by about 2 eV either way. Silica's is 9.9 eV against a measured 8.9 (Afanas'ev and Stesmans, 2000), and MgO's barriers on GaN are 2.3 eV for holes and 0.1 for electrons, against a measured 1.2 and 2.8 (Supardan and colleagues, 2019)."], "quench_ps": 14.1, "partly_crystallised": false, "density_g_cm3": 1.954, "optical_permittivity_zz": 2.454, "gap_ev": {"r2scan": 3.776, "hse06": 5.091, "dielectric_dependent_pbe0": 7.524, "dielectric_dependent_pbe0_with_vibrations": 7.192}, "cations": {"B": {"anions_around": 3.05, "median_bond_angstrom": 1.369}, "Ti": {"anions_around": 4.9, "median_bond_angstrom": 1.847}}, "largest_force_left_ev_angstrom": 0.049, "structure_from_learned_potential": {"lattice_angstrom": [[12.306, 0.0, 0.0], [0.0, 12.306, 0.0], [0.0, 0.0, 12.306]], "sites_fractional": [["O", 0.3916, 0.1875, 0.6466], ["O", 0.9578, 0.7929, 0.8754], ["O", 0.293, 0.9915, 0.8261], ["O", 0.6878, 0.8298, 0.4818], ["B", 0.4624, 0.0697, 0.356], ["O", 0.4438, 0.3103, 0.8818], ["O", 0.3654, 0.8197, 0.2821], ["O", 0.0732, 0.8889, 0.2549], ["O", 0.5948, 0.9894, 0.9518], ["B", 0.2764, 0.7143, 0.5271], ["O", 0.735, 0.2479, 0.1072], ["Ti", 0.3029, 0.0738, 0.7026], ["Ti", 0.3642, 0.5647, 0.719], ["B", 0.6771, 0.8527, 0.2036], ["B", 0.7988, 0.1651, 0.0677], ["B", 0.6869, 0.9999, 0.6497], ["O", 0.2917, 0.3976, 0.0607], ["O", 0.9337, 0.4704, 0.7984], ["B", 0.7024, 0.4045, 0.7671], ["B", 0.0312, 0.983, 0.2959], ["O", 0.0985, 0.4308, 0.7047], ["O", 0.9765, 0.0563, 0.233], ["O", 0.7535, 0.0845, 0.0043], ["O", 0.5537, 0.3214, 0.1279], ["B", 0.9964, 0.1017, 0.4466], ["B", 0.3509, 0.7183, 0.3223], ["O", 0.6459, 0.1006, 0.6401], ["O", 0.4776, 0.0479, 0.4636], ["O", 0.3807, 0.6318, 0.2617], ["O", 0.6085, 0.489, 0.2075], ["O", 0.5595, 0.489, 0.5973], ["B", 0.5899, 0.8976, 0.0161], ["O", 0.0513, 0.567, 0.5262], ["O", 0.4673, 0.6481, 0.6534], ["Ti", 0.6003, 0.4136, 0.4745], ["B", 0.9649, 0.455, 0.2969], ["O", 0.1519, 0.5323, 0.042], ["B", 0.2193, 0.4684, 0.1028], ["O", 0.4544, 0.4838, 0.8021], ["O", 0.9912, 0.3466, 0.3089], ["B", 0.548, 0.3898, 0.2192], ["B", 0.7779, 0.6943, 0.2685], ["O", 0.8675, 0.7166, 0.5408], ["O", 0.5802, 0.1666, 0.0239], ["O", 0.5333, 0.8111, 0.9773], ["O", 0.851, 0.6354, 0.8593], ["B", 0.0301, 0.7415, 0.9425], ["O", 0.4785, 0.8468, 0.795], ["B", 0.1657, 0.6543, 0.8402], ["O", 0.8165, 0.7847, 0.7433], ["O", 0.8785, 0.7135, 0.3116], ["O", 0.754, 0.3713, 0.6751], ["B", 0.5035, 0.3852, 0.8264], ["O", 0.6054, 0.3577, 0.7943], ["B", 0.8307, 0.0176, 0.5156], ["O", 0.7372, 0.7611, 0.1888], ["O", 0.2783, 0.928, 0.4175], ["B", 0.5631, 0.5981, 0.6237], ["O", 0.0389, 0.0079, 0.4038], ["O", 0.7895, 0.9737, 0.6119], ["B", 0.519, 0.9203, 0.7244], ["B", 0.4532, 0.8378, 0.903], ["O", 0.7193, 0.6114, 0.3091], ["O", 0.0273, 0.0063, 0.0569], ["O", 0.5095, 0.1605, 0.3112], ["O", 0.1188, 0.7027, 0.2377], ["O", 0.9991, 0.6954, 0.0385], ["B", 0.0861, 0.7892, 0.3007], ["B", 0.2025, 0.4093, 0.7424], ["O", 0.6633, 0.9, 0.3032], ["O", 0.0776, 0.5986, 0.7968], ["B", 0.7128, 0.9012, 0.4029], ["Ti", 0.9542, 0.6747, 0.4347], ["O", 0.6291, 0.9115, 0.6911], ["O", 0.2558, 0.6215, 0.5896], ["O", 0.1994, 0.1697, 0.7564], ["Ti", 0.7465, 0.7722, 0.6113], ["Ti", 0.1861, 0.4904, 0.5456], ["O", 0.2807, 0.4325, 0.6645], ["B", 0.8741, 0.7392, 0.8247], ["B", 0.1752, 0.146, 0.862], ["B", 0.261, 0.9146, 0.5259], ["O", 0.2105, 0.4822, 0.2137], ["O", 0.6584, 0.6545, 0.6256], ["O", 0.9112, 0.0936, 0.5181], ["O", 0.2417, 0.002, 0.5899], ["Ti", 0.3097, 0.3161, 0.9407], ["O", 0.4326, 0.4073, 0.2513], ["O", 0.9051, 0.4483, 0.5804], ["O", 0.5946, 0.3333, 0.3234], ["B", 0.9696, 0.0727, 0.123], ["B", 0.0342, 0.5016, 0.7689], ["O", 0.2231, 0.389, 0.8459], ["B", 0.6233, 0.2485, 0.088], ["B", 0.8032, 0.4089, 0.5827], ["O", 0.545, 0.2556, 0.4835], ["O", 0.7454, 0.4804, 0.8355], ["O", 0.2703, 0.4612, 0.4349], ["Ti", 0.5068, 0.1276, 0.5852], ["O", 0.1389, 0.7346, 0.9105], ["Ti", 0.0638, 0.6081, 0.1372], ["O", 0.3106, 0.6955, 0.4244], ["O", 0.7881, 0.9846, 0.4189], ["O", 0.237, 0.1895, 0.9461], ["O", 0.4585, 0.0012, 0.6797], ["O", 0.9061, 0.1584, 0.0916], ["O", 0.0642, 0.7699, 0.4092], ["O", 0.19, 0.9443, 0.9842], ["O", 0.5698, 0.5315, 0.3915], ["B", 0.6302, 0.5466, 0.2973], ["B", 0.8443, 0.5308, 0.83], ["B", 0.3481, 0.9163, 0.333], ["O", 0.2617, 0.8128, 0.574], ["B", 0.5487, 0.2441, 0.3704], ["O", 0.9363, 0.5102, 0.3923], ["O", 0.9708, 0.5096, 0.2023], ["O", 0.6327, 0.9049, 0.1174], ["O", 0.7444, 0.4034, 0.4876], ["O", 0.2709, 0.6313, 0.8122], ["O", 0.0431, 0.1994, 0.4237], ["O", 0.403, 0.0037, 0.2914], ["O", 0.3518, 0.8525, 0.9443], ["B", 0.6427, 0.0816, 0.9928], ["B", 0.0308, 0.3062, 0.4049], ["O", 0.0892, 0.0822, 0.8906], ["O", 0.0608, 0.3821, 0.4843], ["B", 0.2765, 0.9291, 0.9155], ["B", 0.9819, 0.4729, 0.4995], ["B", 0.1022, 0.0121, 0.9761], ["Ti", 0.3339, 0.4957, 0.2982]]}, "structure_after_r2scan": {"lattice_angstrom": [[12.006, 0.406, 0.534], [0.406, 12.356, 0.36], [0.534, 0.36, 12.599]], "sites_fractional": [["O", 0.3827, 0.1955, 0.6545], ["O", 0.853, 0.7318, 0.9051], ["O", 0.3067, 0.9878, 0.8543], ["O", 0.7071, 0.8655, 0.4745], ["B", 0.5111, 0.087, 0.3985], ["O", 0.414, 0.2748, 0.8648], ["O", 0.4264, 0.8365, 0.3092], ["O", 0.13, 0.8803, 0.2661], ["O", 0.6407, 0.0096, 0.9558], ["B", 0.2869, 0.7148, 0.5298], ["O", 0.744, 0.2416, 0.1319], ["Ti", 0.3192, 0.0717, 0.7265], ["Ti", 0.319, 0.5534, 0.7122], ["B", 0.6923, 0.8886, 0.2159], ["B", 0.8197, 0.1625, 0.0923], ["B", 0.7158, 0.016, 0.6433], ["O", 0.2687, 0.3874, 0.0395], ["O", 0.8632, 0.4387, 0.7853], ["B", 0.6532, 0.3702, 0.7186], ["B", 0.0973, 0.9803, 0.3032], ["O", 0.0482, 0.3929, 0.7228], ["O", 0.046, 0.0599, 0.2419], ["O", 0.7925, 0.0978, 0.0146], ["O", 0.5541, 0.3186, 0.1415], ["B", 0.0565, 0.0982, 0.4438], ["B", 0.3802, 0.7404, 0.3344], ["O", 0.6752, 0.1188, 0.6441], ["O", 0.5212, 0.0785, 0.5045], ["O", 0.3602, 0.6739, 0.2578], ["O", 0.6257, 0.4849, 0.1792], ["O", 0.5278, 0.5321, 0.5665], ["B", 0.6128, 0.9309, 0.0332], ["O", 0.0369, 0.5563, 0.5296], ["O", 0.4249, 0.6537, 0.6805], ["Ti", 0.5926, 0.4598, 0.4509], ["B", 0.9788, 0.4485, 0.2977], ["O", 0.1291, 0.5374, 0.0161], ["B", 0.2065, 0.4765, 0.0701], ["O", 0.4103, 0.4483, 0.773], ["O", 0.0142, 0.3408, 0.3155], ["B", 0.5477, 0.4047, 0.2096], ["B", 0.7767, 0.6992, 0.2549], ["O", 0.8443, 0.6999, 0.5334], ["O", 0.6085, 0.1832, 0.0244], ["O", 0.5459, 0.852, 0.0122], ["O", 0.7513, 0.5986, 0.8359], ["B", 0.9527, 0.7135, 0.9468], ["O", 0.5273, 0.8689, 0.8249], ["B", 0.0892, 0.6218, 0.8316], ["O", 0.7893, 0.7576, 0.7309], ["O", 0.8647, 0.7171, 0.3122], ["O", 0.7274, 0.3511, 0.6344], ["B", 0.4585, 0.3463, 0.7903], ["O", 0.5567, 0.3125, 0.7279], ["B", 0.879, 0.0185, 0.51], ["O", 0.7078, 0.7788, 0.2128], ["O", 0.3498, 0.9334, 0.4617], ["B", 0.523, 0.6271, 0.6202], ["O", 0.1132, 0.0065, 0.4044], ["O", 0.822, 0.9832, 0.6037], ["B", 0.5514, 0.9463, 0.748], ["B", 0.4812, 0.8523, 0.9275], ["O", 0.7571, 0.5959, 0.2349], ["O", 0.0231, 0.9798, 0.0797], ["O", 0.5281, 0.1839, 0.3425], ["O", 0.101, 0.6989, 0.2293], ["O", 0.9585, 0.6955, 0.0546], ["B", 0.0967, 0.78, 0.2986], ["B", 0.1589, 0.3918, 0.7375], ["O", 0.7272, 0.945, 0.2953], ["O", 0.0044, 0.5567, 0.8123], ["B", 0.76, 0.9273, 0.3965], ["Ti", 0.9413, 0.6688, 0.4259], ["O", 0.6519, 0.9281, 0.6822], ["O", 0.2499, 0.6157, 0.5765], ["O", 0.196, 0.1583, 0.7799], ["Ti", 0.726, 0.7804, 0.6027], ["Ti", 0.1827, 0.4955, 0.5235], ["O", 0.2338, 0.4261, 0.6521], ["B", 0.8011, 0.6965, 0.8219], ["B", 0.161, 0.1253, 0.8821], ["B", 0.2927, 0.9088, 0.5563], ["O", 0.2109, 0.5155, 0.1712], ["O", 0.6101, 0.6931, 0.6135], ["O", 0.9621, 0.0882, 0.511], ["O", 0.274, 0.9852, 0.6296], ["Ti", 0.2732, 0.2973, 0.931], ["O", 0.4315, 0.4505, 0.2228], ["O", 0.8987, 0.4189, 0.5629], ["O", 0.5693, 0.3675, 0.3276], ["B", 0.9954, 0.0608, 0.1482], ["B", 0.9722, 0.4637, 0.7745], ["O", 0.195, 0.3743, 0.835], ["B", 0.6359, 0.2512, 0.1004], ["B", 0.7903, 0.4041, 0.5549], ["O", 0.5488, 0.2933, 0.4958], ["O", 0.6665, 0.4437, 0.7921], ["O", 0.2642, 0.4915, 0.4007], ["Ti", 0.5278, 0.1697, 0.6129], ["O", 0.0542, 0.7119, 0.8842], ["Ti", 0.0536, 0.6105, 0.1321], ["O", 0.3536, 0.7058, 0.4391], ["O", 0.8511, 0.9858, 0.4149], ["O", 0.2008, 0.1757, 0.9665], ["O", 0.4873, 0.0372, 0.7243], ["O", 0.9194, 0.1463, 0.1353], ["O", 0.0573, 0.7573, 0.4036], ["O", 0.1851, 0.8995, 0.9889], ["O", 0.5941, 0.5667, 0.3479], ["B", 0.6567, 0.5507, 0.2499], ["B", 0.7628, 0.4962, 0.805], ["B", 0.421, 0.9223, 0.3734], ["O", 0.2547, 0.8062, 0.581], ["B", 0.5473, 0.2752, 0.389], ["O", 0.9493, 0.5072, 0.3883], ["O", 0.9787, 0.4995, 0.2015], ["O", 0.6466, 0.945, 0.1327], ["O", 0.7396, 0.4402, 0.4648], ["O", 0.1998, 0.603, 0.7949], ["O", 0.0986, 0.1977, 0.422], ["O", 0.4877, 0.0039, 0.34], ["O", 0.3712, 0.8312, 0.9517], ["B", 0.6816, 0.0987, 0.9964], ["B", 0.0639, 0.3022, 0.405], ["O", 0.0841, 0.0502, 0.9072], ["O", 0.0803, 0.3787, 0.4791], ["B", 0.286, 0.9062, 0.9285], ["B", 0.9837, 0.4617, 0.4942], ["B", 0.0971, 0.9761, 0.9914], ["Ti", 0.3191, 0.5349, 0.2625]]}, "run_times": ["r²SCAN and HSE06 on the channel's crystal in our DFT code (4 atoms): 11 s on 16 vCPUs (Intel Xeon).", "melt, quench and vibrations of the glass with PET-MAD, 6 runs (130 atoms): 1,421 to 1,975 s each on 4 vCPUs (Intel Xeon).", "r²SCAN relaxation of the glass in our DFT code, 6 runs (130 atoms): 247 to 1,695 s each on 16 vCPUs (AMD EPYC, Intel Xeon).", "levels of the glass in our DFT code, once with HSE06 and twice with dielectric-dependent PBE0, 6 runs (130 atoms): 277 to 676 s each on 16 vCPUs (AMD EPYC).", "melt and quench of the insulator on the channel with PET-MAD, 10 runs (307 atoms): 823 to 2,162 s each on 16 vCPUs (AMD EPYC, Intel Xeon).", "r²SCAN relaxation of the stack in our DFT code, 10 runs (397 atoms): 432 to 955 s each on 16 vCPUs (AMD EPYC, Intel Xeon)."]}